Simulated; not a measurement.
{"formula": "FeGeAsO", "space_group": "Pmc2_1", "property": "plasma frequency and Fermi velocity", "method": {"name": "r²SCAN", "program": "The DFT code and BoltzTraP2 26.3.1", "known_error": "In our tests on 28 metals, its plasma frequencies missed the measured ones by 13% in the median and were mostly too high, most of all in the magnets Fe and FeSn, at 1.7 and 2.6 times the measured."}, "notes": ["BoltzTraP2 interpolated the bands from 833 irreducible k-points. The sums over the Fermi surface are at 300 K, without spin–orbit coupling. The plasma frequency is Drude's, unscreened. All electrons are taken to have one mean free path λ, which isn't calculated. Correlations that make electrons heavier are left out.", "These are the figures of the magnetic order that is given, and can change much with that order.", "The remaining notes are on the crystal's structure and ground state.", "r²SCAN can give a metal moments that are too large, or that the real one lacks, and can choose the wrong order."], "caution": "Some of these results are doubtful; see the notes after them.", "structure": {"cell": {"a": 3.542, "b": 5.68, "c": 7.104}, "sites": [["Fe", "2a", 0, 0.243, 0], ["Ge", "2b", 0.5, 0.2198, 0.4565], ["As", "2a", 0, 0.3756, 0.6688], ["O", "2b", 0.5, 0.1131, 0.0158]], "relaxed_in": "r²SCAN", "starting_structure": "a calculated one from the Open Quantum Materials Database"}, "values": {"plasma_frequency_eV": 0.19, "rms_fermi_velocity_1e5_m_per_s": 1.15, "resistivity_times_mean_free_path_1e-16_ohm_m2": null, "lowest_plasma_frequency_eV": 0.16, "highest_plasma_frequency_eV": 0.21, "resistivity_times_mean_free_path_along_best_axis_1e-16_ohm_m2": null, "resistivity_times_mean_free_path_along_worst_axis_1e-16_ohm_m2": null}, "ground_state": {"method": "r²SCAN", "program": "dft", "energy_above_hull_meV_per_atom": 336, "magnetic_order": "antiferromagnetic"}, "notes_on_the_results": {"notes": ["The plasma frequency is 0.21 eV along a, 0.20 along c and 0.16 along b, with a root mean square of 0.19. On their own k-mesh, these sums have 0.018 states per eV and atom at the Fermi level.", "The resistivity times λ is 1500 × 10⁻¹⁶ Ω m² along a, 1700 along c and 2200 along b, with a harmonic mean of 1800. A product of over 999 isn't given as a value, since it is only rough, and the k-mesh's noise can make it far too low.", "A plasma frequency under 0.2 eV may be mostly the k-mesh's noise.", "In this method it has few carriers, whose number rests on a slight overlap of the bands, so these figures are only rough.", "The remaining notes are on the crystal's structure and ground state.", "Started from a learned potential's guess instead, DFT relaxes the crystal into another form, with space group Pmma and 16.57 Å³ per atom, which is 34 meV per atom lower, and which the energy above the hull doesn't count.", "The ground state's bands, in r²SCAN, touch or overlap only slightly, and that functional can close a real gap."]}, "run_times": {"this_property": ["r²SCAN single point with band energies, 8 runs (16 atoms, 300 k-points, spin-polarised): from 34 s (bands at 54 k-points) to 1.9 min (bands at 320 k-points) on 16 vCPUs (AMD EPYC), summing to 11 min.", "BoltzTraP2, band interpolation and Boltzmann transport, 4 runs (16 atoms, 10 bands): from 4 s (54 irreducible k-points) to 8 s (833 irreducible k-points) on 4 vCPUs (AMD EPYC), summing to 20 s.", "Together these used 3.1 vCPU-hours."]}}